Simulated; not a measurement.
{"property": "binding of a point defect to a dislocation", "host": "Si", "host_structure": "diamond-cubic", "dislocation": "30° Shockley partial", "burgers_vector": "1/6⟨112⟩, 2.22 Å long", "line": "⟨110⟩", "glide_plane": "{111}", "form": "glide set, with its core atoms paired along the line", "defect": "interstitial W", "series": ["Interstitials at the 30° Shockley partial in Si, by defect", "Interstitial W at the dislocations of Si, by dislocation", "Interstitial W at the 30° Shockley partial in diamond-cubic elements, by host"], "definition": "The defect's energy in the perfect crystal less that at its best place found at the core, each over the same cell without it, so that a positive value means attraction. The defect is defined by the atoms added and removed, and may take any shape. The main value has the Fermi level at the middle of each method's own gap, and on each side the charge that HSE06 makes stable there, among those found. The cores' own bands keep their filling.", "cell": "A periodic cell of 576 atoms, 15.4 Å long along the line, has two straight dislocations of opposite sign, joined by a ribbon of intrinsic stacking fault. Each lies 18 Å from the nearest other, and the cell was strained to cancel its mean stress, except along the line. One dislocation takes the defect.", "method": "Plane-wave PAW DFT in our DFT code, at 0 K, with no vibrations or spin–orbit coupling. Every run has a cutoff of 330 eV (the middle of its fade, and below the program's default for many elements) and Gaussian smearing of 0.01 eV. r²SCAN relaxed the structures, at its own lattice. The values in HSE06 and a dielectric-dependent r²SCAN hybrid (8.5% exact exchange, which is 1/ε∞ in r²SCAN) are single points on those. Each supercell's energy follows our DFT code's search for lower electronic states, magnetic ones included. The reference is a perfect supercell of 576 atoms with the same length along the line. Forces are under 0.02 eV/Å, at the k-point (¼, ¼, ¼). Charged cells have Kumagai and Oba's correction, with r²SCAN's static permittivity (a mean of 11.7), and the two cells are aligned by the potential at the atoms farthest from the cores. A charge counts only where our own test finds its carriers bound to the defect, and not spread through the cell or along a core. A carrier that only a hybrid's own relaxation would trap is missed.", "search": "At the core the learned potential PET-MAD made 96 relaxations, from unlike hollows and other places and from random leaps. At each charge of the main search another learned potential relaxed 76 starts. In 128 more in all, the interstitial had changed places with a near atom. DFT relaxed 19 structures: the lowest of those, and at other charges its own lowest, and some for their likeness to the crystal's best. The perfect crystal was searched likewise, with 3 in DFT.", "known_errors": "This kind of calculation missed its small check against measurements. In Si, r²SCAN binds neutral O 44% and neutral B 90% more strongly than measured, and neutral Au 53% more weakly, though measurements average over sites. A weaker check of sites, mostly against images of nitride alloys, passed with 9 of 10: in eight cases in GaN, AlN and diamond (four from one experiment) r²SCAN puts the solute on the observed side of the core, as its size alone would, and in GaN it picks the dislocation that gathers more Al, but not the one that gathers more Mg. Binding energies in other hosts, and the charge levels, are unchecked. In 15 repeats, a cell with 1.8 times the atoms changed r²SCAN's binding by 0.025 eV (3%) on average, and by up to 0.08 eV (20%) for a charged dopant in GaAs. In 5, a longer line changed it by 0.016 eV (1%) on average. In 29 random cases, two searches from different seeds, one twice as wide and neither with exchanges of atoms, gave main values within 0.05 eV in 25. For a vacancy and an interstitial in SiC they differed by 0.6 and 0.7 eV (19 and 66%). In 6 cases the energy at some charge differed by over 0.1 eV, so the other charges and the levels are less sure. On 67 bindings in 14 semiconductors, r²SCAN in VASP differed by 0.024 eV (2%) on average, and at most by 0.18 eV (43%), for Cu in InP. That leaves out five in which VASP ended in another spin state, and those in which it gave no value. In 58 tests of r²SCAN, PBEsol and RPBE on small cells, these settings gave forces within 0.5% of those at 600 eV with the default cores.", "charge": {"at_the_core": 0, "in_the_perfect_crystal": 0}, "binding_energy_eV": {"r²SCAN": 0.11, "HSE06": 0.15, "dielectric-dependent r²SCAN hybrid": 0.12}, "agreement": "All find attraction. They span 0.04 eV, or 32% of their mean size.", "by_charge": {"+2": {"r²SCAN at the core": "9 Si at 2.36–2.87 Å, 0.0 μB, but not stable while the clean core is neutral, so the core itself may hold these carriers", "r²SCAN in the perfect crystal": "10 Si at 2.44–2.82 Å, 0.0 μB, and metastable, as freeing carriers to a band gains 0.16 eV"}, "+1": {"r²SCAN at the core": "10 Si at 2.40–2.80 Å, 1.0 μB", "r²SCAN in the perfect crystal": "10 Si at 2.44–2.79 Å, 1.0 μB", "binding_eV": {"r²SCAN": 0.18, "HSE06": 0.19}}, "0": {"r²SCAN at the core": "10 Si at 2.38–2.93 Å, 0.0 μB", "r²SCAN in the perfect crystal": "10 Si at 2.44–2.75 Å, 0.0 μB", "binding_eV": {"r²SCAN": 0.11, "HSE06": 0.15}}}, "charge_levels": {"about": "Transitions between the charges that count, in eV above the perfect crystal's valence edge, so with no shallow, hydrogen-like ones. HSE06 has only the charges that r²SCAN makes stable in or near its gap, at the core or in the crystal. The core's are given only within the window in which the clean core stays neutral, as judged by the clean array's bands and by opening a bond to trap two carriers.", "r²SCAN": {"crystal's_gap": 0.77, "in_the_perfect_crystal": {"+1/0": 0.12}, "window": [0.14, 0.73], "at_the_core": {"+1/0": 0.19}, "binding_eV_with_the_Fermi_level_at_the_window's_ends": [0.16, 0.11]}, "HSE06": {"crystal's_gap": 1.15, "in_the_perfect_crystal": {"+1/0": 0.37}, "window": [0.16, 1.11], "at_the_core": {"+1/0": 0.42}, "binding_eV_with_the_Fermi_level_at_the_window's_ends": [0.19, 0.15]}}, "by_place": {"about": "r²SCAN's binding at each unlike place that it relaxed, with the charge +1 there and in the perfect crystal.", "columns": ["x from the core's middle (Å)", "y", "the clean site's volume (% over the crystal's)", "nearest atoms", "binding (eV)"], "rows": [[1.2, 4.6, -2.4, "10 Si at 2.40–2.80 Å", 0.18], [-1.1, 1.6, -1.1, "9 Si at 2.35–2.85 Å", 0.15], [1.7, -4.9, 2.2, "10 Si at 2.40–2.86 Å", 0.11], [0.2, -1.8, 4.5, "7 Si at 2.37–2.79 Å", -0.14], [-1.1, 1.4, 1.6, "8 Si at 2.32–2.89 Å", -0.23]]}, "structures_in_r²SCAN": {"about": "Of the main states. Atoms are given in Å from the guest, with z along the line, and at the core y normal to {111}. The crystal's nearest neighbours are 2.36 Å apart. An interstitial's clean site is the six nearest atoms of the clean cell. A Löwdin charge depends on its basis, and suits only a comparison of the two places.", "clean_core": {"period_ang": 7.7, "in_7.70_ang_of_line": {"rings_of_3_4_5_or_7_atoms": {"5": 3}, "atoms_without_their_four_usual_neighbours": {}}, "shortest_and_longest_bonds_ang": {"Si–Si": [2.31, 2.46]}, "least_and_greatest_bond_angle_deg": [90, 126]}, "at_the_core": {"ang_from_the_core's_middle": 3.4, "side": "away from the extra half-plane (stretched)", "clean_site's_Voronoi_volume_percent_over_the_crystal's": 2.2, "electron's_potential_energy_at_the_clean_site_over_the_far_atoms'_eV": -0.08, "nearest_atoms": "10 Si at 2.38–2.93 Å", "host_atoms_that_moved_over_0.3_bonds": 0, "Lowdin_charge_e": 0.07, "moment_added_to_the_cell_muB": 0.0, "atoms": ["W 0.00 0.00 0.00", "Si 1.27 -0.88 -1.81", "Si -2.20 -0.94 0.03", "Si -0.15 2.40 -0.24", "Si 1.21 1.49 1.78", "Si -1.03 -1.67 -1.89", "Si 1.38 -0.79 2.23", "Si -2.31 1.49 -0.17", "Si -0.86 -1.61 2.07", "Si 0.95 1.51 -2.13", "Si 2.47 -1.55 0.29", "Si 3.06 2.53 0.69"]}, "in_the_perfect_crystal": {"nearest_atoms": "10 Si at 2.44–2.75 Å", "host_atoms_that_moved_over_0.3_bonds": 0, "Lowdin_charge_e": 0.04, "moment_added_to_the_cell_muB": 0.0, "relaxation_volume_from_the_cell's_pressure_ang3": 2.5, "atoms": ["W 0.00 0.00 0.00", "Si 1.15 -0.81 1.99", "Si -2.30 -0.81 0.00", "Si 0.00 2.44 0.00", "Si 1.15 -0.81 -1.99", "Si 2.24 -1.59 0.00", "Si -1.12 -1.59 1.94", "Si -2.24 1.59 0.00", "Si 1.12 1.59 1.94", "Si -1.12 -1.59 -1.94", "Si 1.12 1.59 -1.94"]}}, "run_times": ["r²SCAN relaxation of the host alone in the dipole's cell, with a search for lower electronic states, in our DFT code (576 atoms): 293 s on 32 vCPUs (AMD EPYC).", "a search of a defect's sites and shapes, with the learned potential PET-MAD, 2 runs (576 atoms): 230 to 361 s each on 16 vCPUs (Intel Xeon).", "r²SCAN relaxation of the defect in the dipole's cell, with a search for lower electronic states, in our DFT code, 13 runs (577 atoms): 735 to 2,587 s each on 32 vCPUs (AMD EPYC).", "relaxations with a learned potential, and not DFT, 14 runs (577 atoms): 4 to 18 s each on one shared H100.", "HSE06 single point of the defect in the dipole's cell, with a search for lower electronic states, in our DFT code, 2 runs (577 atoms): 66 to 75 s each on one H200.", "HSE06 single point of the host alone in the dipole's cell, with a search for lower electronic states, in our DFT code (576 atoms): 46 s on one H100.", "HSE06 single point of the defect in the dipole's cell, with a search for lower electronic states, in our DFT code, 2 runs (577 atoms): 59 to 69 s each on one H100.", "r²SCAN relaxation of carriers that the clean core traps, in the dipole's cell, with a search for lower electronic states, in our DFT code, 2 runs (576 atoms): 335 to 360 s each on 32 vCPUs (AMD EPYC).", "dielectric-dependent r²SCAN hybrid single point of the defect in the dipole's cell, with a search for lower electronic states, in our DFT code (577 atoms): 87 s on one H200.", "dielectric-dependent r²SCAN hybrid single point of the host alone in the dipole's cell, with a search for lower electronic states, in our DFT code (576 atoms): 57 s on one H200.", "r²SCAN relaxation of the host alone in the perfect supercell, with a search for lower electronic states, in our DFT code (576 atoms): 321 s on 32 vCPUs (AMD EPYC).", "r²SCAN relaxation of the defect in the perfect supercell, with a search for lower electronic states, in our DFT code, 3 runs (577 atoms): 751 to 1,953 s each on 32 vCPUs (AMD EPYC).", "HSE06 single point of the defect in the perfect supercell, with a search for lower electronic states, in our DFT code, 2 runs (577 atoms): 79 to 451 s each on one H200.", "HSE06 single point of the host alone in the perfect supercell, with a search for lower electronic states, in our DFT code (576 atoms): 47 s on one H100.", "HSE06 single point of the defect in the perfect supercell, with a search for lower electronic states, in our DFT code (577 atoms): 56 s on one H100.", "dielectric-dependent r²SCAN hybrid single point of the defect in the perfect supercell, with a search for lower electronic states, in our DFT code (577 atoms): 71 s on one H200.", "dielectric-dependent r²SCAN hybrid single point of the host alone in the perfect supercell, with a search for lower electronic states, in our DFT code (576 atoms): 56 s on one H200.", "r²SCAN relaxation of the defect in the dipole's cell, with a search for lower electronic states, in our DFT code, 6 runs (577 atoms): 43 to 65 s each on one H100."]}